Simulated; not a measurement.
{"formula": "Sr3IrIn", "space_group": "Pmmn", "property": "Mössbauer parameters", "of": {"nucleus": "193Ir"}, "method": {"name": "r²SCAN", "program": "dft", "known_error": "These runs use's own PAW data, which differ from the ground state's."}, "notes": ["Spin–orbit coupling is left out, which can move the gradients at and beside Ir and In. In our tests it moved some heavy elements' by next to nothing, and Bi's in Bi₂Se₃ by over half.", "Where the asymmetry is near 1, the signs and Vzz's axis say little."], "structure": {"origin_choice": 2, "cell": {"a": 4.169, "b": 11.075, "c": 7.735}, "sites": [["Sr", "2a", 0.25, 0.25, 0.1204], ["Sr", "4e", 0.25, 0.0663, 0.7224], ["Ir", "2b", 0.25, 0.75, 0.1771], ["In", "2b", 0.25, 0.75, 0.5216]], "relaxed_in": "r²SCAN", "starting_structure": "a calculated one from the Alexandria database"}, "values": {"sites": {"Ir": {"isomer_shift_mm_per_s": 1.93, "quadrupole_splitting_mm_per_s": 1.69, "Vzz_1e21_V_per_m2": 9.86, "asymmetry": 0.84, "Vzz_axis": "along a"}}}, "ground_state": {"method": "r²SCAN", "program": "dft", "energy_above_hull_meV_per_atom": 117, "magnetic_order": "none"}, "notes_on_the_results": {"notes": ["The parameters are for atoms at rest. Velocities are for the γ ray of 73 keV. The splitting has the sign of eQVzz, for the ground level's tabulated quadrupole moment Q of +751 mb (Stone, IAEA, INDC(NDS)-0833, 2021).", "By Löwdin's projections in the DFT code, Ir's d orbitals hold 8.34 electrons, and dxy + dx²−y² − (dxz + dyz)/2 − dz² is −0.09, with z along the axis of Vzz. These counts move charge from anions to cations, so they compare only between sites with like neighbours, and to about 0.03 electron. A positive imbalance makes Vzz more positive, but uneven p orbitals, which aren't counted, often outweigh it.", "The isomer shift is against Ir metal, from the density at the nucleus by a straight line that is fitted to the measured shifts of 7 sites. So few sites make the known error itself unsure, and five of them are complex ions, which we calculated in salts of our own choice."]}, "run_times": {"this_property": ["r²SCAN single point with electric field gradients (10 atoms, 1,120 k-points): 4.0 min on 4 vCPUs (Intel Xeon).", "r²SCAN single point with electric field gradients on a coarser k-mesh as a check (10 atoms, 528 k-points): 54 s on 4 vCPUs (Intel Xeon).", "r²SCAN single point (10 atoms, 270 k-points): 46 s on 4 vCPUs (AMD EPYC).", "Together these used 23 vCPU-minutes."]}}